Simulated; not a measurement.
{"material": "amorphous B₀.₉Al₀.₁O₁.₅ on monolayer MoS₂", "family": "amorphous insulators on monolayer channels", "design": {"channel": "MoS2", "host": "B", "guest": "Al", "share": 0.1, "nitrogen": 0}, "what": "one cell of amorphous B₀.₉Al₀.₁O₁.₅", "formula": "Al5B47O78", "method": "Quenched from the melt with the learned potential PET-MAD, which also gave the vibrations, and relaxed with its cell in r²SCAN (our DFT code). The gap with vibrations is from one snapshot, so its difference from the gap at rest is noisy. A gap is at Γ. It passes over one filled level for every 20 anions, and up to as many empty ones that are spread over fewer than ten atoms. The optical permittivity is from r²SCAN in VASP.", "check_against_measurements": {"summary": "This method failed its check, against 20 barriers for holes by photoemission on MoS₂ and WS₂ of one or more layers. A change of insulator was 1.31 eV off (root mean square), where 0.5 was allowed and predicting no change gives 1.28. The values were 1.0 eV off, and the worst, one each of TiO₂ and ZnO, 2.5 eV. Three changes of channel on silica were 0.95 eV off, against 0.57. Six conduction edges by internal photoemission were from 0.4 eV too low to 1.4 eV too high. These figures are from before hydrogen was tethered to the anions in the melt. The channel's gap, which the barrier for electrons subtracts, is unchecked, as are the density, the permittivity and the bonds.", "properties": {}}, "caveats": ["By our own rule, a cell is partly crystallised if its cations' strongest Bragg peak is over half a perfect crystal's. Glassy ones have 0.15 to 0.4 of it, and some lie between.", "The hybrid's gaps of these glasses can miss those of real films by about 2 eV either way. Silica's is 9.9 eV against a measured 8.9 (Afanas'ev and Stesmans, 2000)."], "quench_ps": 13.8, "partly_crystallised": false, "density_g_cm3": 1.495, "optical_permittivity_zz": 1.894, "gap_ev": {"r2scan": 6.254, "hse06": 7.249, "dielectric_dependent_pbe0": 10.774, "dielectric_dependent_pbe0_with_vibrations": 10.334}, "cations": {"Al": {"anions_around": 4.0, "median_bond_angstrom": 1.718}, "B": {"anions_around": 2.957, "median_bond_angstrom": 1.367}}, "largest_force_left_ev_angstrom": 0.043, "structure_from_learned_potential": {"lattice_angstrom": [[12.598, 0.0, 0.0], [0.0, 12.598, 0.0], [0.0, 0.0, 12.598]], "sites_fractional": [["O", 0.9029, 0.8362, 0.3858], ["O", 0.3245, 0.6595, 0.5753], ["Al", 0.3662, 0.7363, 0.6791], ["O", 0.8318, 0.6096, 0.0574], ["O", 0.029, 0.8825, 0.035], ["B", 0.2677, 0.0722, 0.9154], ["O", 0.3117, 0.1588, 0.6437], ["O", 0.3885, 0.2702, 0.9624], ["O", 0.8762, 0.1331, 0.2084], ["B", 0.8892, 0.6632, 0.6393], ["O", 0.85, 0.092, 0.0285], ["B", 0.8372, 0.7524, 0.4044], ["O", 0.5288, 0.3791, 0.7117], ["B", 0.7107, 0.8659, 0.487], ["O", 0.2098, 0.8347, 0.3184], ["Al", 0.4102, 0.3979, 0.9988], ["O", 0.1351, 0.2872, 0.4268], ["B", 0.0534, 0.0098, 0.4278], ["B", 0.8523, 0.2471, 0.4744], ["O", 0.9676, 0.8024, 0.805], ["B", 0.6424, 0.4752, 0.5257], ["Al", 0.0456, 0.0979, 0.9457], ["B", 0.2378, 0.5976, 0.3071], ["B", 0.0906, 0.6036, 0.1853], ["O", 0.7188, 0.4058, 0.009], ["O", 0.7756, 0.9515, 0.4656], ["B", 0.7331, 0.3041, 0.9809], ["O", 0.9674, 0.0085, 0.8638], ["O", 0.1566, 0.556, 0.1051], ["B", 0.2584, 0.5126, 0.1371], ["B", 0.5843, 0.8, 0.6177], ["O", 0.211, 0.5735, 0.8764], ["O", 0.7795, 0.6059, 0.2388], ["O", 0.7725, 0.2758, 0.8817], ["O", 0.5345, 0.4365, 0.0313], ["O", 0.9881, 0.6221, 0.1631], ["O", 0.1075, 0.9397, 0.1997], ["O", 0.6231, 0.5562, 0.5956], ["B", 0.6945, 0.6345, 0.6261], ["B", 0.0878, 0.1988, 0.3882], ["B", 0.9253, 0.0281, 0.7624], ["B", 0.0541, 0.5656, 0.582], ["O", 0.5619, 0.5366, 0.8054], ["B", 0.5728, 0.0472, 0.9776], ["O", 0.1016, 0.9172, 0.4528], ["B", 0.8734, 0.9347, 0.4211], ["B", 0.8556, 0.1948, 0.6636], ["O", 0.7034, 0.4174, 0.7792], ["O", 0.8915, 0.771, 0.6357], ["O", 0.2776, 0.3169, 0.5446], ["O", 0.7155, 0.222, 0.0488], ["O", 0.9995, 0.6241, 0.9744], ["O", 0.3052, 0.452, 0.0665], ["O", 0.3835, 0.6212, 0.7845], ["B", 0.9154, 0.1793, 0.2992], ["B", 0.1686, 0.8401, 0.4195], ["O", 0.5854, 0.3832, 0.5304], ["O", 0.1238, 0.5269, 0.5267], ["O", 0.6599, 0.5523, 0.1077], ["O", 0.6816, 0.0469, 0.9778], ["O", 0.8222, 0.8508, 0.9672], ["O", 0.025, 0.2301, 0.941], ["B", 0.6353, 0.4642, 0.0499], ["O", 0.6608, 0.7303, 0.6572], ["B", 0.9394, 0.6198, 0.0623], ["B", 0.2679, 0.6813, 0.4882], ["B", 0.8414, 0.5776, 0.321], ["O", 0.2807, 0.8011, 0.7642], ["B", 0.2551, 0.1411, 0.7338], ["B", 0.0527, 0.9542, 0.1079], ["O", 0.9009, 0.1304, 0.7389], ["Al", 0.9511, 0.8724, 0.9211], ["O", 0.4844, 0.7964, 0.6511], ["O", 0.3003, 0.0816, 0.8106], ["O", 0.9084, 0.9465, 0.6941], ["O", 0.1983, 0.767, 0.4922], ["O", 0.1569, 0.1846, 0.7545], ["O", 0.3454, 0.0901, 0.9895], ["O", 0.6215, 0.8756, 0.5472], ["O", 0.8436, 0.206, 0.3744], ["B", 0.4318, 0.9059, 0.9849], ["O", 0.8356, 0.3519, 0.4901], ["B", 0.6021, 0.4426, 0.7608], ["B", 0.8065, 0.4338, 0.4255], ["B", 0.7455, 0.122, 0.0178], ["B", 0.757, 0.3218, 0.7857], ["O", 0.8763, 0.6525, 0.3905], ["O", 0.0688, 0.4106, 0.9548], ["O", 0.8754, 0.1813, 0.5584], ["O", 0.0517, 0.3355, 0.7846], ["O", 0.1117, 0.1016, 0.4312], ["B", 0.4192, 0.1688, 0.9694], ["B", 0.3077, 0.5609, 0.8488], ["O", 0.2871, 0.6266, 0.3958], ["B", 0.1779, 0.8577, 0.2189], ["O", 0.0167, 0.063, 0.0903], ["O", 0.9836, 0.6064, 0.6451], ["B", 0.3455, 0.2481, 0.5922], ["O", 0.946, 0.0156, 0.4125], ["O", 0.2462, 0.796, 0.9507], ["O", 0.7155, 0.4888, 0.4478], ["B", 0.5211, 0.3442, 0.608], ["B", 0.9262, 0.8385, 0.7143], ["O", 0.7996, 0.6046, 0.6331], ["B", 0.9123, 0.0987, 0.1152], ["O", 0.295, 0.539, 0.234], ["O", 0.1329, 0.6213, 0.2821], ["B", 0.049, 0.3241, 0.8961], ["O", 0.0998, 0.2945, 0.6096], ["O", 0.4518, 0.2661, 0.5854], ["B", 0.7585, 0.5882, 0.1348], ["O", 0.8663, 0.4723, 0.3442], ["B", 0.2771, 0.8231, 0.0514], ["O", 0.1702, 0.0433, 0.9442], ["B", 0.1709, 0.3004, 0.5285], ["O", 0.7382, 0.767, 0.4474], ["B", 0.459, 0.5459, 0.8177], ["O", 0.3723, 0.8724, 0.0701], ["O", 0.2146, 0.7975, 0.1362], ["B", 0.784, 0.8645, 0.0617], ["Al", 0.1065, 0.5395, 0.9634], ["O", 0.3869, 0.4817, 0.8763], ["O", 0.7905, 0.2764, 0.6942], ["O", 0.524, 0.1418, 0.9583], ["B", 0.1039, 0.2726, 0.7156], ["O", 0.7547, 0.8762, 0.154], ["O", 0.4012, 0.8804, 0.8838], ["O", 0.5262, 0.9541, 0.0012], ["O", 0.0199, 0.2062, 0.3039], ["B", 0.3069, 0.8269, 0.8633]]}, "structure_after_r2scan": {"lattice_angstrom": [[12.894, -0.411, 0.152], [-0.411, 13.022, 0.214], [0.152, 0.214, 12.524]], "sites_fractional": [["O", 0.9188, 0.8243, 0.3751], ["O", 0.3189, 0.676, 0.5721], ["Al", 0.3807, 0.7249, 0.6793], ["O", 0.8565, 0.6203, 0.0367], ["O", 0.0031, 0.8811, 0.0277], ["B", 0.251, 0.1008, 0.9118], ["O", 0.347, 0.2215, 0.6569], ["O", 0.3797, 0.2782, 0.9881], ["O", 0.8708, 0.1255, 0.2182], ["B", 0.9059, 0.693, 0.6378], ["O", 0.8219, 0.0868, 0.0456], ["B", 0.8496, 0.74, 0.3705], ["O", 0.5314, 0.3754, 0.6791], ["B", 0.7217, 0.8323, 0.4616], ["O", 0.1691, 0.812, 0.3081], ["Al", 0.417, 0.4038, 0.0048], ["O", 0.1087, 0.2736, 0.4337], ["B", 0.06, 0.999, 0.4314], ["B", 0.8768, 0.253, 0.4746], ["O", 0.9203, 0.8162, 0.8108], ["B", 0.6826, 0.4714, 0.5133], ["Al", 0.0275, 0.099, 0.9494], ["B", 0.2281, 0.5887, 0.3127], ["B", 0.0957, 0.5806, 0.1813], ["O", 0.7212, 0.401, 0.0006], ["O", 0.7851, 0.9207, 0.4493], ["B", 0.7274, 0.3008, 0.9785], ["O", 0.944, 0.0155, 0.8692], ["O", 0.1677, 0.5421, 0.1061], ["B", 0.2692, 0.5155, 0.1428], ["B", 0.6006, 0.769, 0.6047], ["O", 0.2293, 0.5618, 0.8795], ["O", 0.7919, 0.5502, 0.2061], ["O", 0.7549, 0.2692, 0.8779], ["O", 0.5441, 0.4404, 0.0157], ["O", 0.9982, 0.5958, 0.1506], ["O", 0.0769, 0.9251, 0.1956], ["O", 0.6622, 0.5449, 0.5854], ["B", 0.7242, 0.6284, 0.6173], ["B", 0.0847, 0.1822, 0.39], ["B", 0.9064, 0.039, 0.7667], ["B", 0.0657, 0.5887, 0.661], ["O", 0.5616, 0.5208, 0.7809], ["B", 0.5384, 0.059, 0.038], ["O", 0.1106, 0.9133, 0.452], ["B", 0.8855, 0.9139, 0.414], ["B", 0.8556, 0.2033, 0.667], ["O", 0.6924, 0.4033, 0.7708], ["O", 0.8917, 0.796, 0.6281], ["O", 0.262, 0.3164, 0.5211], ["O", 0.7127, 0.2266, 0.0569], ["O", 0.024, 0.602, 0.9614], ["O", 0.3265, 0.4665, 0.0761], ["O", 0.3915, 0.6016, 0.768], ["B", 0.9228, 0.1695, 0.3012], ["B", 0.153, 0.829, 0.4149], ["O", 0.6151, 0.3874, 0.5065], ["O", 0.1281, 0.5222, 0.6665], ["O", 0.6798, 0.5602, 0.0633], ["O", 0.6435, 0.0518, 0.0497], ["O", 0.7923, 0.8653, 0.9892], ["O", 0.0096, 0.2259, 0.9499], ["B", 0.6453, 0.4664, 0.0275], ["O", 0.6798, 0.7131, 0.6479], ["B", 0.9604, 0.6071, 0.0462], ["B", 0.2568, 0.6847, 0.4892], ["B", 0.8626, 0.5631, 0.2841], ["O", 0.3137, 0.7875, 0.774], ["B", 0.281, 0.2101, 0.7438], ["B", 0.0234, 0.9446, 0.106], ["O", 0.8865, 0.1381, 0.7468], ["Al", 0.9146, 0.8831, 0.9255], ["O", 0.5065, 0.7649, 0.6506], ["O", 0.2922, 0.1293, 0.8114], ["O", 0.8898, 0.9628, 0.6964], ["O", 0.1872, 0.7612, 0.4884], ["O", 0.2094, 0.2806, 0.767], ["O", 0.3213, 0.1027, 0.993], ["O", 0.6297, 0.8323, 0.5176], ["O", 0.8636, 0.2071, 0.3791], ["B", 0.3921, 0.9229, 0.0097], ["O", 0.8771, 0.3564, 0.481], ["B", 0.6002, 0.4318, 0.7389], ["B", 0.8497, 0.4361, 0.4167], ["B", 0.7233, 0.1238, 0.0508], ["B", 0.7473, 0.3161, 0.7801], ["O", 0.8851, 0.6554, 0.328], ["O", 0.0841, 0.3951, 0.961], ["O", 0.8861, 0.191, 0.5642], ["O", 0.0393, 0.3293, 0.7916], ["O", 0.1151, 0.0925, 0.4358], ["B", 0.4, 0.1791, 0.0002], ["B", 0.3195, 0.5462, 0.8435], ["O", 0.2646, 0.6176, 0.4067], ["B", 0.1365, 0.8412, 0.2112], ["O", 0.9898, 0.0497, 0.0894], ["O", 0.0059, 0.6649, 0.6543], ["B", 0.3485, 0.2879, 0.5703], ["O", 0.9547, 0.9978, 0.4188], ["O", 0.2385, 0.7822, 0.9494], ["O", 0.7643, 0.4872, 0.4446], ["B", 0.5298, 0.3611, 0.5708], ["B", 0.9022, 0.8581, 0.7143], ["O", 0.8298, 0.618, 0.6257], ["B", 0.8924, 0.0883, 0.1232], ["O", 0.2953, 0.5455, 0.2417], ["O", 0.126, 0.5954, 0.2824], ["B", 0.0456, 0.317, 0.9034], ["O", 0.0968, 0.2966, 0.6176], ["O", 0.4419, 0.3242, 0.5252], ["B", 0.7773, 0.5782, 0.1028], ["O", 0.9042, 0.4757, 0.3294], ["B", 0.2387, 0.8182, 0.0504], ["O", 0.1518, 0.0654, 0.9285], ["B", 0.1573, 0.2944, 0.5279], ["O", 0.7524, 0.7418, 0.4188], ["B", 0.4631, 0.5303, 0.8011], ["O", 0.3156, 0.8871, 0.0826], ["O", 0.1643, 0.7844, 0.1251], ["B", 0.7839, 0.8726, 0.0917], ["Al", 0.1243, 0.5213, 0.9639], ["O", 0.3933, 0.4709, 0.8719], ["O", 0.7911, 0.2799, 0.6903], ["O", 0.4997, 0.1531, 0.0212], ["B", 0.1166, 0.3061, 0.7242], ["O", 0.7874, 0.881, 0.1891], ["O", 0.385, 0.8976, 0.9045], ["O", 0.4803, 0.9696, 0.0459], ["O", 0.0284, 0.1784, 0.2983], ["B", 0.3121, 0.8225, 0.8725]]}, "run_times": ["r²SCAN and HSE06 on the channel in our DFT code, 2 runs (3 to 12 atoms): 8 to 30 s each on 16 vCPUs (AMD EPYC, Intel Xeon).", "melt, quench and vibrations of the glass with PET-MAD, 6 runs (130 atoms): 1,109 to 1,446 s each on 4 vCPUs (Intel Xeon).", "r²SCAN relaxation of the glass in our DFT code, 6 runs (130 atoms): 233 to 2,054 s each on 16 vCPUs (AMD EPYC, Intel Xeon).", "levels of the glass in our DFT code, once with HSE06 and twice with dielectric-dependent PBE0, 6 runs (130 atoms): 219 to 491 s each on 16 vCPUs (AMD EPYC, Intel Xeon).", "melt and quench of the film with PET-MAD, 16 runs (157 atoms): 1,131 to 3,409 s each on 4 vCPUs (AMD EPYC, Intel Xeon).", "relaxation of the sheet on the film with PET-MAD and D3, 16 runs (193 atoms): 556 to 1,298 s each on 4 vCPUs (AMD EPYC).", "r²SCAN+rVV10 relaxation of the stack in our DFT code, 16 runs (193 atoms): 62 to 158 s each on 16 vCPUs (AMD EPYC, Intel Xeon)."]}